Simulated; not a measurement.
{"formula": "SrPdTeO6", "space_group": "P312", "property": "surface energy and band edges", "of": {"face": "(1 1 -2 0)", "termination": "half a plane of O, with half a plane of O at 0.67 Å and O at 0.93 Å beneath it as cut"}, "method": {"name": "r²SCAN on a slab, with HSE06 for the band edges that are marked so", "program": "dft", "known_error": "In our tests on ten faces, ionisation energies were on average 0.4 eV off in HSE06 and 0.8 in r²SCAN, and up to 1.1 and 1.7 too low (MgO), and seven faces' affinities 0.3 and 0.4 eV off on average, and up to 0.9 and 1.2; the surface energy is untested."}, "notes": ["The band edges are the crystal's own, and leave out the face's states in the gap.", "The cut isn't flat, but goes round some atoms.", "The cut breaks 8.2 Pd–O (2.00 Å) and 8.2 Sr–O (2.52 Å) bonds per nm², for the two new faces together.", "The slab is bare and stoichiometric. A learned potential (PET-OMat) chose its cut and starting positions, from which r²SCAN relaxed it, with its middle held. A reconstruction may have been missed.", "The values leave out spin–orbit coupling.", "The remaining notes are on the crystal's structure and ground state.", "In our tests on compounds of Rh, Ir, Pd, Pt or Au with oxygen or a halogen, the gap in r²SCAN was typically 30 to 50% narrower than HSE06's, which may itself be too wide."], "caution": "Some of these results are doubtful; see the notes after them.", "structure": {"cell": {"a": 5.193, "c": 5.425}, "sites": [["Sr", "1a", 0, 0, 0], ["Pd", "1d", "1/3", "2/3", 0.5], ["Te", "1f", "2/3", "1/3", 0.5], ["O", "6l", 0.3756, 0.0094, 0.7004]], "relaxed_in": "r²SCAN", "starting_structure": "a calculated one, made by putting other elements into a structure from the Materials Project or the Crystallography Open Database and relaxing it with the learned potential PET-OMat", "slab": {"atoms": 54, "thickness_A": 15.6, "surface_cell": {"a": 5.42, "b": 8.99, "gamma": 90.0}}}, "values": {"surface_energy_J_per_m2": 1.61, "ionisation_energy_eV": 7.32, "electron_affinity_eV": 5.21, "ionisation_energy_hse06_eV": 8.36, "electron_affinity_hse06_eV": 4.94, "gap_at_face_eV": 0.4, "filled_surface_states_above_valence_top_eV": 0.27, "empty_surface_states_below_conduction_bottom_eV": 1.43, "tensile_surface_stress_averaged_over_directions_N_per_m": -0.1, "outer_atoms_move_out_from_slab_middle_A": {"O": -0.32}}, "ground_state": {"method": "r²SCAN", "program": "dft", "energy_above_hull_meV_per_atom": 0, "magnetic_order": "none"}, "notes_on_the_results": {"notes": ["The surface stress isn't converged with thickness: a thinner slab gives 0.2 N/m.", "Another cut of this face gives 1.54 J/m²."]}, "run_times": {"this_property": ["The learned potential PET-OMat, first guess at the structure, which DFT may not use (9 atoms): 6 s on 4 vCPUs (AMD EPYC).", "The learned potential PET-OMat, screening and relaxations of candidate slabs, 5 runs (at most 128 atoms): from 97 s (1 face) to 8.5 min (13 faces) on 16 vCPUs (AMD EPYC), summing to 18 min.", "r²SCAN single point, 19 runs: from 14 s (54 atoms, 6 k-points, cell with vacuum) to 6.1 min (90 atoms, 48 k-points, cell with vacuum) on 16 vCPUs, summing to 23 min.", "r²SCAN single point, 6 runs: from 10 s (9 atoms, 84 k-points) to 66 s (36 atoms, 6 k-points, cell with vacuum) on 4 vCPUs, summing to 3.1 min.", "r²SCAN single point, 5 runs: from 15 s (9 atoms, 288 k-points) to 2.8 min (9 atoms, 1,672 k-points) on 4 vCPUs, summing to 6.7 min.", "r²SCAN relaxation in a fixed cell, 2 runs (54 atoms, cell with vacuum): 25 s (8 k-points, 6 steps) and 62 s (6 k-points, 9 steps) on 16 vCPUs (AMD EPYC).", "r²SCAN relaxation in a fixed cell, 8 runs (cell with vacuum): from 24 s (36 atoms, 6 k-points, 8 steps) to 85 s (81 atoms, 9 k-points, 9 steps) on 16 vCPUs, summing to 6.9 min.", "r²SCAN single point with band energies, 5 runs (cell with vacuum): from 58 s (54 atoms, 24 k-points, bands at 22 k-points) to 1.8 min (81 atoms, 16 k-points, bands at 16 k-points) on 16 vCPUs (AMD EPYC), summing to 7.4 min.", "r²SCAN single point with band energies, 2 runs (9 atoms, bands at 1 k-point): 5 s (81 k-points) and 5 s (4×4×4 k-mesh) on 4 vCPUs (AMD EPYC).", "HSE06 single point with band energies (9 atoms, 81 k-points, bands at 3 k-points): 24 s on 16 vCPUs (Intel Xeon).", "HSE06 single point, 5 runs (6 k-points, cell with vacuum): from 64 s (36 atoms) to 2.4 min (54 atoms) on 16 vCPUs, summing to 8.3 min.", "Together these used 18 vCPU-hours.", "These runs were for 8 cuts of its faces together."]}}